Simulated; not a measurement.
{"series": "CoF2*, on the clean faces of conductors", "what_changes": "the face", "about": "These values are gathered from the members' own records, and the series may have further members that aren't given here. A pair of members is compared in the methods that have both. The methods disagree on it if two put it in opposite orders, each by more than any stated margin, and it's otherwise too close to tell if one is within that margin. Signs are counted likewise. A percentage is null where the mean size is within the margin. Agreement between methods doesn't show that they're right.", "quantities": [{"quantity": "the energy of CoF2(g) → CoF2*, in eV", "methods_and_checks": ["Plane-wave PAW DFT. rev-vdW-DF2 made the structures and vibrations, from starts that learned potentials proposed, and r²SCAN+rVV10, optB88-vdW and RPBE are single points on those structures. optB88-vdW is close kin to rev-vdW-DF2, so their agreement shows little, and RPBE has no dispersion, so it binds large fragments too weakly. A star marks what is adsorbed. Each fragment is alone in its cell on a clean face, where a film that grows is crowded and rough. Energies are electronic, with no zero-point energy unless they say so. Against 9 binding energies of H, O and small molecules on Ru, Rh and Ir, derived from measurements, the mean absolute error was 0.33 eV (29% of the mean size) in rev-vdW-DF2, 0.49 (43%) in r²SCAN+rVV10, 0.33 (29%) in optB88-vdW and 0.29 (25%) in RPBE. In rev-vdW-DF2, all of them were too strong. RPBE's error is mostly that of NH₃ and two alkanes, which it binds too weakly or not at all. In rev-vdW-DF2, 7 differences between them of over 0.2 eV (0.61 on average) were 25% off, and 100% had the right sign. So rev-vdW-DF2 missed our pass mark (0.2 eV and 25%, with differences under 50% off and 85% right in sign). Trends between faces are barely tested. No measured case had a halogen, a precursor or a large ligand, or was on Mo or a compound. In all 26 whole reactions that were checked against tabulated enthalpies (of metal halides, carbonyls and RuO₄), all four methods put the way from the gaseous precursor to the film too far uphill, by a mean 1.6 to 1.9 eV a molecule (47% to 57% of the mean size). Their spread doesn't show this error, and how it's shared among the steps is unknown."], "members": [{"member": "Co(0001)", "rev-vdW-DF2": -2.77, "r²SCAN+rVV10": -2.68, "optB88-vdW": -2.76, "RPBE": -1.71}, {"member": "CoSi(100)", "note": "It has a moment, but r²SCAN+rVV10 would make the whole slab a magnet. So that method ran without spin, and its energy includes rev-vdW-DF2's change with spin, of -0.09 eV. The solid metal has r²SCAN+rVV10's own change with spin, which is larger than rev-vdW-DF2's. So no energy against it is given in that method where the surface takes rev-vdW-DF2's. In DFT 2 of its 5 starts didn't stay whole, and the lowest of those became CoF* + F*, so this minimum may be a high and short-lived one, whose energy is no guide to how strongly the face binds it.", "rev-vdW-DF2": -3.1, "r²SCAN+rVV10": -2.62, "optB88-vdW": -3.06, "RPBE": -2.14}, {"member": "CoSi₂(110)", "note": "In DFT 2 of its 6 starts didn't stay whole, and the lowest of those became Co* + 2 F*, so this minimum may be a high and short-lived one, whose energy is no guide to how strongly the face binds it.", "rev-vdW-DF2": -2.69, "r²SCAN+rVV10": -2.42, "optB88-vdW": -2.67, "RPBE": -1.76}, {"member": "CoSi₂(111)", "note": "In DFT 2 of its 3 starts didn't stay whole, and the lowest of those became Co* + 2 F*, so this minimum may be a high and short-lived one, whose energy is no guide to how strongly the face binds it.", "rev-vdW-DF2": -2.96, "r²SCAN+rVV10": -3.14, "optB88-vdW": -2.98, "RPBE": -2.16}], "agreement": {"margin": 0.05, "all methods but RPBE": {"on_each_member's_sign": {"agree": 4, "disagree": 0}, "on_each_pair's_order": {"agree": 4, "disagree": 2}}, "all methods": {"on_each_member's_sign": {"agree": 4, "disagree": 0}, "on_each_pair's_order": {"agree": 3, "disagree": 2, "too_close_to_tell": 1}}, "r²SCAN+rVV10 against rev-vdW-DF2": {"on_each_member's_sign": {"agree": 4, "disagree": 0}, "on_each_pair's_order": {"agree": 4, "disagree": 2}, "mean_difference": 0.165, "mean_absolute_difference_as_percent_of_the_mean_size": 8.9, "mean_absolute_difference_in_changes_between_members_as_percent_of_their_mean_size": 152.1}, "optB88-vdW against rev-vdW-DF2": {"on_each_member's_sign": {"agree": 4, "disagree": 0}, "on_each_pair's_order": {"agree": 6, "disagree": 0}, "mean_difference": 0.0125, "mean_absolute_difference_as_percent_of_the_mean_size": 0.8, "mean_absolute_difference_in_changes_between_members_as_percent_of_their_mean_size": 13.4}, "RPBE against rev-vdW-DF2": {"on_each_member's_sign": {"agree": 4, "disagree": 0}, "on_each_pair's_order": {"agree": 4, "disagree": 0, "too_close_to_tell": 2}, "mean_difference": 0.938, "mean_absolute_difference_as_percent_of_the_mean_size": 32.6, "mean_absolute_difference_in_changes_between_members_as_percent_of_their_mean_size": 57.0}}}]}